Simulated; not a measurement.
{"fragment": "BH2", "formula": "BH2", "covered_by": "(CH3)3CN*, 3 in the cell, or 1.7 a nm²", "face": "Mo(110)", "about": "Part of a network of reactions for the thermal atomic layer deposition of Mo on itself. The slab was cut from the crystal at rev-vdW-DF2's lattice (a = 3.149 Å), and is 6.7 Å thick, with its lowest 50% of atoms held. In rev-vdW-DF2's tests of this slab with Cl, CO and an adatom, a finer k-mesh than the energies' moved an energy of adsorption by up to 0.03 eV (1.5%), a wider cell (where the site was the same) by 0.02 eV (0.8%), and more held layers by 0.02 eV (0.9%), where the percentages are of those energies' mean size. ", "method": "Plane-wave PAW DFT in our DFT code. rev-vdW-DF2 made the structures and vibrations, from starts that learned potentials proposed, and r²SCAN+rVV10, optB88-vdW and RPBE are single points on those structures. optB88-vdW is close kin to rev-vdW-DF2, so their agreement shows little. RPBE has no dispersion, so it binds large fragments too weakly, to the slab and to each other. A star marks what is adsorbed. Energies are electronic, with no zero-point energy unless they say so. PET-MAD ran with D3 dispersion. The slab is Mo100, with its lowest 50 atoms held, in a cell of 1.75 nm² by 25 Å, with a dipole correction. Its k-mesh is 2×2 shifted for structures and 3×3 for energies, which are extrapolated from a Gaussian smearing of 0.2 eV. Each energy had a search for lower electronic states. rev-vdW-DF2's also tested for a magnet, and the other methods have spin only where it found one. In a bond or a structure the slab's atoms are marked (s) and the layer's (l), and z is from the slab's highest atom under the layer alone. Atoms count as bonded within 1.22 times the sum of their covalent radii plus 0.1 Å, and hollows of different stacking aren't told apart. Wavenumbers are with the slab held still, so by the reduced mass the stretch of a bond to one of its atoms is too low, by up to about half where that atom is much the lighter. The layer is held still too, so the stretch of a heavy atom's bond to one of its light atoms can be several times too low. The layer's copies are spectators, and whatever the equation names is added to them. Every structure has that same count, which stay whole on the slab but are arranged anew, and its energy is taken against the layer alone, as its own search arranged it, which needn't be the lowest way. What is added can squeeze the spectators into the rest of a small cell, which can cost more than on a wide face at this coverage. Only a metal atom that is added, bare or in a complex, may bond to spectators, and not if one of its ligands is their like. Any other bond to one counts as another species, and so as another step. Whether such a layer would form, or last at a process's temperature, isn't tested here.", "the_layer_alone_in_rev-vdW-DF2": {"copies_by_their_bonds": {"N to 3 Mo": 3}}, "known_errors": ["Against 9 binding energies of H, O and small molecules on Ru, Rh and Ir, derived from measurements, the mean absolute error was 0.33 eV (29% of the mean size) in rev-vdW-DF2, 0.49 (43%) in r²SCAN+rVV10, 0.33 (29%) in optB88-vdW and 0.29 (25%) in RPBE. In rev-vdW-DF2, all of them were too strong. RPBE's error is mostly that of NH₃ and two alkanes, which it binds too weakly or not at all. In rev-vdW-DF2, 7 differences between them of over 0.2 eV (0.61 on average) were 25% off, and 100% had the right sign. So rev-vdW-DF2 missed our pass mark (0.2 eV and 25%, with differences under 50% off and 85% right in sign). Trends between faces are barely tested. No measured case had a halogen, a precursor or a large ligand, or was on Mo or a compound.", "That check is of clean faces. Among spectators only two values were checked, water's binding among O on Ru and CO's barrier to burning among O on Rh (with 0.44 of a layer, against the measured 0.5), and the mean absolute error was 0.18 eV (20% of the mean size) in rev-vdW-DF2, 0.33 (37%) in r²SCAN+rVV10, 0.18 (21%) in optB88-vdW and 0.27 (30%) in RPBE. These are too few for a pass.", "A lower arrangement may exist. A fragment that is no step's reactant has seldom had such a start.", "Of 161 random states and tops on covered faces, a search twice as long from another seed found one lower by over 0.1 eV for 29 (18%), by 1.12 eV at most, and only a higher one for 25. It found one for 1 of the 2 that had none.", "In 14 random cases with no spin in the narrower cells, VASP's r²SCAN+rVV10 gave the saddles' heights over their two ends within 0.008 eV of this program's on average (1.0% of their mean size), and 0.04 eV at worst."], "search": "The learned potential PET-MAD relaxed 69 starts, and then 32 changes to the lowest. Some were set aside, as a spectator broke up (12 starts). Another learned potential relaxed the lowest again. DFT relaxed 4 of the proposed structures.", "reaction": "BH3(g) → BH2* + 0.5 H2(g)", "its_energy_eV": {"covered": {"rev-vdW-DF2": -2.55, "r²SCAN+rVV10": -2.76, "optB88-vdW": -2.4, "RPBE": -2.12, "range": "0.64 eV, 26% of their mean size (0.36 eV without RPBE)", "signs": "agree"}, "clean": {"rev-vdW-DF2": -2.46, "r²SCAN+rVV10": -2.66, "optB88-vdW": -2.31, "RPBE": -2.05}}, "rise_from_the_clean_face_eV": {"rev-vdW-DF2": -0.09, "r²SCAN+rVV10": -0.11, "optB88-vdW": -0.09, "RPBE": -0.07, "range": "0.04 eV, of values near zero (0.02 eV without RPBE)", "signs": "agree"}, "in_rev-vdW-DF2": {"bonded": "B to 4 Mo; H to 1 Mo (×2)", "bonded_on_the_clean_face": "B to 4 Mo; H to 1 Mo (×2)", "bonds_to_the_slab_Å": {"B1–Mo(s)": [2.15, 2.16, 2.68, 2.69], "H2–Mo(s)": [2.1], "H3–Mo(s)": [2.12]}, "own_bonds_Å": {"B1–H2": 1.25, "B1–H3": 1.25}, "bader_charge_e": -0.73, "bader_charges_e": {"B1": 0.34, "H2": -0.54, "H3": -0.54}, "work_function_eV": {"the_layer_alone": 3.92, "with_it": 3.9}, "wavenumbers_cm-1": "191 370 421 447 489 621 1042 2154 2255", "to_the_nearest_spectators_Å": ["H3–H(l) 3.14", "H3–H(l) 3.33", "B1–H(l) 4.43"], "structure_Å": "B1 0.00 0.00 1.43; H2 0.62 0.90 2.04; H3 -0.63 -0.88 2.06; Mo(s) -0.95 -1.30 0.00; Mo(s) -1.82 1.29 -0.06; Mo(s) 1.82 -1.29 -0.05; Mo(s) 0.91 1.33 0.00; H(l) -2.49 -3.28 2.86; H(l) 1.57 -3.26 2.81; H(l) -3.87 1.50 2.99"}, "notes": ["Some of the clean face's values are from a cell of another width."], "run_times": ["a search for a fragment's layers with the learned potential PET-MAD (226 atoms): 4,236 s on 16 vCPUs (AMD EPYC).", "anneals by molecular dynamics, and relaxations with a learned potential, and not DFT (142 atoms): 165 s on one shared H100.", "relaxations with a learned potential, and not DFT, 2 runs (142 to 145 atoms): 1 to 2 s each on one shared H100.", "rev-vdW-DF2 relaxation of a slab in our DFT code, 8 runs (142 to 145 atoms): 276 to 3,554 s each on 16 vCPUs (AMD EPYC, Intel Xeon).", "rev-vdW-DF2 single point on a slab in our DFT code, with a search for lower electronic states, 2 runs (142 atoms): 83 to 881 s each on 16 vCPUs (AMD EPYC).", "a search for a fragment's poses with the learned potential PET-MAD (103 atoms): 173 s on 16 vCPUs (Intel Xeon).", "a search for a fragment's poses among spectators with the learned potential PET-MAD (145 atoms): 560 s on 16 vCPUs (AMD EPYC).", "r²SCAN+rVV10 single point on a slab in our DFT code, with a search for lower electronic states, 2 runs (142 to 145 atoms): 296 to 805 s each on 16 vCPUs (AMD EPYC, Intel Xeon).", "optB88-vdW single point on a slab in our DFT code, with a search for lower electronic states, 2 runs (142 to 145 atoms): 107 to 157 s each on 16 vCPUs (AMD EPYC).", "RPBE single point on a slab in our DFT code, with a search for lower electronic states, 2 runs (142 to 145 atoms): 97 to 115 s each on 16 vCPUs (AMD EPYC).", "a run of our DFT code that needed more memory (145 atoms): 925 s on 16 vCPUs (Intel Xeon).", "rev-vdW-DF2 single point on a slab in our DFT code, with a search for lower electronic states (145 atoms): 331 s on 32 vCPUs (AMD EPYC).", "rev-vdW-DF2 force constants of an adsorbate by finite differences in our DFT code (145 atoms): 1,160 s on 16 vCPUs (Intel Xeon)."]}